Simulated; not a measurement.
{"formula": "AsSeI", "space_group": "P2_1/c", "property": "phonon spectrum", "method": {"name": "harmonic phonons by finite displacements in r²SCAN+rVV10", "program": "The DFT code for the forces and phonopy 4.13 for the interpolation, with our own scripts for the force constants and sums", "known_error": "In our tests of r²SCAN on insulators without moments, the highest optical frequency at Γ, without any longitudinal shift, was typically 1.3% from the measured one (91 crystals) and the entropy at 298 K 1.2% (62), with nine in ten within about 6 and 4%, but one soft polar mode was 30% too low."}, "notes": ["The force constants are from frozen waves at 8 distinct wavevectors, on a superlattice that is at least 8 Å across.", "The LO–TO splitting is from Born charges and ε∞ found by perturbation theory with r²SCAN.", "The optical frequencies at Γ are without the shift of the longitudinal modes.", "The sums over the modes are given whether or not the crystal survives to each temperature, and leave out anharmonicity and thermal expansion.", "An instability between the calculated wavevectors could be missed, as could a weak one to a uniform strain.", "The Debye temperature is that of a Debye spectrum with the same mean frequency, and can lie far from the usual one, which rests on the sound waves.", "The dispersion's lines are in the reciprocal axes of the conventional cell, and run from Γ up to the wave that doubles the primitive cell. A point with * is interpolated, which is least sure for the lowest branches, and can make a real mode imaginary. At ζ = 0 the longitudinal modes have their shift for that direction. On a superlattice under 10 Å across, a low mode with * can be off by half or more, as one was in our test of HfVGe. Here the interpolation may well make the lowest modes too soft.", "Wavevectors q are in the reciprocal axes of the conventional cell.", "The values leave out spin–orbit coupling.", "The remaining notes are on the crystal's structure and ground state.", "The gap in r²SCAN+rVV10 is typically 20 to 30% too narrow, by our tests."], "caution": "Some of these results are doubtful; see the notes after them.", "values": {"has_imaginary_modes": false, "highest_frequency_cm-1": 268, "optical_frequencies_at_gamma_cm-1": [25, 28, 36, 51, 53, 62, 63, 65, 67, 68, 73, 77, 78, 101, 103, 112, 112, 119, 120, 122, 122, 140, 146, 157, 159, 209, 216, 219, 220, 248, 253, 265, 266], "highest_longitudinal_frequency_at_gamma_cm-1": 268, "frequencies_at_zone_boundary_cm-1": {"q = (1/2, 0, 1/2)": [16, 16, 22, 22, 37, 37, 47, 47, 63, 63, 66, 66, 70, 70, 78, 78, 102, 102, 112, 112, 120, 120, 122, 122, 143, 143, 158, 158, 213, 213, 218, 218, 251, 251, 267, 267], "q = (0, 0, 1/2)": [20, 20, 25, 25, 37, 37, 53, 53, 60, 60, 65, 65, 70, 70, 77, 77, 102, 102, 112, 112, 118, 118, 122, 122, 152, 152, 159, 159, 210, 210, 226, 226, 250, 250, 265, 265], "q = (1/2, 0, 0)": [23, 24, 26, 34, 41, 41, 46, 51, 59, 61, 65, 67, 67, 68, 74, 77, 102, 102, 110, 114, 119, 120, 121, 123, 149, 150, 157, 157, 208, 213, 220, 221, 249, 251, 266, 266], "q = (1/2, 1/2, 0)": [40, 40, 57, 57, 62, 62, 63, 63, 65, 65, 71, 71, 75, 75, 80, 80, 94, 94, 102, 102, 118, 118, 122, 122, 151, 151, 156, 156, 214, 214, 216, 216, 254, 254, 257, 257], "q = (1/2, 1/2, 1/2)": [43, 43, 55, 55, 61, 61, 62, 62, 67, 67, 67, 67, 76, 76, 80, 80, 94, 94, 102, 102, 119, 119, 121, 121, 151, 151, 157, 157, 214, 214, 218, 218, 254, 254, 257, 257], "q = (0, 1/2, 0)": [46, 46, 52, 52, 61, 61, 65, 65, 65, 65, 70, 70, 74, 74, 80, 80, 95, 95, 101, 101, 118, 118, 123, 123, 153, 153, 155, 155, 214, 214, 217, 217, 254, 254, 257, 257], "q = (0, 1/2, 1/2)": [46, 46, 52, 52, 62, 62, 62, 62, 69, 69, 70, 70, 78, 78, 78, 78, 95, 95, 100, 100, 119, 119, 122, 122, 153, 153, 154, 154, 214, 214, 216, 216, 254, 254, 258, 258]}, "dispersion_cm-1": {"(ζ, 0, 0)": {"ζ = 0": [0, 0, 0, 25, 27, 36, 51, 53, 63, 64, 65, 67, 68, 77, 78, 80, 101, 103, 112, 112, 119, 121, 121, 122, 146, 152, 157, 159, 209, 219, 220, 224, 248, 253, 265, 267], "ζ = 1/4*": [16, 19, 26, 30, 32, 34, 51, 51, 61, 62, 63, 68, 70, 71, 77, 79, 102, 102, 111, 113, 119, 119, 121, 123, 148, 152, 157, 158, 210, 213, 221, 223, 250, 251, 266, 267], "ζ = 1/2": [23, 24, 26, 34, 41, 41, 46, 51, 59, 61, 65, 67, 67, 68, 74, 77, 102, 102, 110, 114, 119, 120, 121, 123, 149, 150, 157, 157, 208, 213, 220, 221, 249, 251, 266, 266]}, "(0, ζ, 0)": {"ζ = 0": [0, 0, 0, 25, 27, 36, 51, 53, 62, 63, 65, 67, 73, 76, 78, 82, 101, 103, 112, 115, 119, 120, 121, 132, 140, 146, 157, 194, 209, 216, 219, 227, 248, 253, 265, 266], "ζ = 1/4*": [15, 31, 36, 42, 44, 53, 53, 57, 59, 67, 67, 68, 69, 75, 76, 81, 101, 104, 107, 112, 114, 121, 127, 130, 155, 161, 165, 177, 209, 210, 212, 221, 250, 253, 259, 264], "ζ = 1/2": [46, 46, 52, 52, 61, 61, 65, 65, 65, 65, 70, 70, 74, 74, 80, 80, 95, 95, 101, 101, 118, 118, 123, 123, 153, 153, 155, 155, 214, 214, 217, 217, 254, 254, 257, 257]}, "(0, 0, ζ)": {"ζ = 0": [0, 0, 0, 25, 27, 36, 51, 53, 63, 65, 65, 67, 68, 76, 77, 78, 101, 103, 112, 112, 119, 121, 121, 122, 146, 156, 157, 159, 209, 219, 220, 227, 248, 253, 265, 266], "ζ = 1/4*": [10, 15, 22, 27, 30, 35, 52, 55, 62, 62, 63, 69, 69, 72, 77, 78, 102, 102, 112, 112, 118, 120, 122, 122, 148, 155, 157, 159, 209, 215, 223, 227, 248, 251, 265, 265], "ζ = 1/2": [20, 20, 25, 25, 37, 37, 53, 53, 60, 60, 65, 65, 70, 70, 77, 77, 102, 102, 112, 112, 118, 118, 122, 122, 152, 152, 159, 159, 210, 210, 226, 226, 250, 250, 265, 265]}}, "density_of_states": {"bin_width_cm-1": 20, "percent_of_modes": [1, 7, 12, 23, 3, 13, 7, 7, 4, 0, 10, 1, 8, 3]}, "mean_frequency_cm-1": 120, "mean_frequency_by_element_cm-1": {"As": 147, "Se": 140, "I": 74}, "debye_temperature_of_the_mean_frequency_K": 231, "widest_gap_cm-1": 21, "branch_groups": [{"branches": 16, "range_cm-1": [0, 82], "kinetic_energy_percent": {"I": 59, "As": 22, "Se": 20}}, {"branches": 8, "range_cm-1": [94, 132], "kinetic_energy_percent": {"Se": 52, "As": 27, "I": 21}}, {"branches": 4, "range_cm-1": [140, 194], "kinetic_energy_percent": {"As": 57, "Se": 22, "I": 22}}, {"branches": 4, "range_cm-1": [206, 227], "kinetic_energy_percent": {"As": 52, "Se": 47}}, {"branches": 4, "range_cm-1": [248, 268], "kinetic_energy_percent": {"As": 51, "Se": 49}}], "zero_point_energy_meV_per_atom": 22.4, "vibrational_free_energy_meV_per_atom": {"50 K": 21, "100 K": 13, "200 K": -16, "298 K": -56, "600 K": -223, "1000 K": -504}, "vibrational_entropy_J_per_K_mol_atoms": {"50 K": 8.8, "100 K": 19.7, "200 K": 34.5, "298 K": 43.9, "600 K": 61.0, "1000 K": 73.7}, "isochoric_heat_capacity_J_per_K_mol_atoms": {"50 K": 12.2, "100 K": 19.0, "200 K": 23.0, "298 K": 24.0, "600 K": 24.7, "1000 K": 24.9}, "isochoric_specific_heat_at_298_K_J_per_g_K": 0.257, "mean_on_site_force_constant_N_per_m": {"As": 120, "Se": 116, "I": 50}, "rms_displacement_along_one_axis_at_298_K_Å": null, "rms_displacement_along_one_axis_at_0_K_Å": null, "rms_displacement_by_axis_at_298_K_Å": null}, "structure": {"cell": {"a": 8.898, "b": 4.096, "c": 12.991, "beta": 130.44}, "sites": [["As", "4e", 0.2206, 0.1267, 0.3615], ["Se", "4e", 0.0882, 0.5453, 0.1852], ["I", "4e", 0.3588, -0.003, 0.0809]], "relaxed_in": "r²SCAN+rVV10", "starting_structure": "a measured one from the Crystallography Open Database"}, "ground_state": {"method": "r²SCAN+rVV10", "program": "dft", "energy_above_hull_meV_per_atom": 0, "magnetic_order": "none"}, "notes_on_the_results": {"notes": ["No mode is imaginary at the wavevectors that were calculated. Between them the interpolation dips to 11i cm⁻¹ in a few modes, which is probably its own error. Calculated directly at q = (0, 1/6, 0), where it gave 11i, the lowest mode is 16 cm⁻¹.", "The zone's boundary is listed only where a wave doubles the cell. The softest mode there has 46% of its kinetic energy on I, 28% on Se and 26% on As.", "The displacements are unsettled and may be far off, and the sums at 50 to 200 K are less sure than the rest, since they rest on the longest waves, which the interpolation makes too soft."]}, "run_times": {"this_property": ["r²SCAN+rVV10 single point, 2 runs (12 atoms): 24 s (64 k-points) and 25 s (72 k-points) on 4 vCPUs (AMD EPYC).", "r²SCAN+rVV10 single point, 90 runs: from 12 s (12 atoms, 64 k-points) to 97 s (72 atoms, 12 k-points) on 16 vCPUs, summing to 49 min.", "r²SCAN DFPT permittivity and Born charges with their ground state (12 atoms, 48 k-points, further k-points of its own for the field's response): 29 s on 16 vCPUs (AMD EPYC).", "phonopy, phonon spectrum and thermal properties from given force constants (12 atoms): 3 s on 4 vCPUs (AMD EPYC).", "phonopy, phonon density of states from given force constants (12 atoms): 2 s on 4 vCPUs (AMD EPYC).", "phonopy, phonon dispersion from given force constants (12 atoms): 1 s on 4 vCPUs (AMD EPYC).", "Together these used 13 vCPU-hours."]}}